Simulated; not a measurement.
{"formula": "GdY2Mg3ZnTl2", "space_group": "Amm2", "property": "orbital make-up of the electronic states", "method": {"name": "r²SCAN, with Löwdin's projections of the states", "program": "our DFT code", "known_error": "In our tests on 61 crystals, our DFT code and VASP agreed within 0.05 eV on a centre and 1 point on a share nine times in ten, but another choice of orbitals often changes a share by 10 to 60% of itself, and typically moves a centre by 0.1 eV, or by 0.3 for an early metal's d and 0.7 for a metal's p."}, "notes": ["Our DFT code projects the states on free atoms' orbitals, made orthogonal by Löwdin's method, and our own script averages over energy, so counts and shares are approximate.", "A shell's centre is the mean energy of the middle 80% of its filled states, over all its element's atoms, and its marks are the means around their 10% and 90% points. Its count includes its share of the bonds, so a formally empty shell has one too.", "In our tests against measurement (in arXiv:1505.05245 and arXiv:2007.11150), r²SCAN put the d states of Zn and Cd 1.6 to 3.2 eV too high.", "r²SCAN puts Gd's filled 4f states about 3 eV too high, and its empty ones too low.", "Energies are from the Fermi level, and states are counted down to −12 eV, or −17 for Gd 5d, Y 4d, Zn 3d, Tl 6s and Tl 6p. A shell may have gaps between its marks, so its centre is a mean and needn't be a level. Weight in a distant band can pull a mark far out, and the centre too.", "Densities of states are of both spins, and are converged to about 5%, except beside narrow peaks and in dips. Those at the Fermi level are averaged over about 0.1 eV, so beside a steep edge they take in its tail.", "The rest of the states lies in shells that aren't named, such as most elements' outer s, or in no orbital, as between the atoms. Most metals' empty p shells aren't projected on, so their neighbours' counts and shares take in part of that weight.", "The d shells of Gd and Y are wide enough to take in part of the neighbours' states, so their weight in the filled states and at the Fermi level can be too high.", "These states are calculated without spin–orbit coupling, which would split Gd 4f and Tl 6p.", "The remaining notes are on the crystal's structure and ground state.", "r²SCAN can choose the wrong magnetic order in a metal."], "values": {"filled_shells": {"Gd 5d": {"electrons_per_atom": 2.3, "centre_eV": -1.53, "lower_mark_eV": -5.6, "upper_mark_eV": -0.3}, "Gd 4f": {"electrons_per_atom": 7.0, "centre_eV": -5.63, "lower_mark_eV": -5.7, "upper_mark_eV": -5.6}, "Y 4d": {"electrons_per_atom": 2.2, "centre_eV": -1.49, "lower_mark_eV": -5.5, "upper_mark_eV": -0.3}, "Zn 3d": {"electrons_per_atom": 10.0, "centre_eV": -7.19, "lower_mark_eV": -7.3, "upper_mark_eV": -7.1}, "Tl 6s": {"electrons_per_atom": 1.4, "centre_eV": -7.05, "lower_mark_eV": -7.9, "upper_mark_eV": -4.4}, "Tl 6p": {"electrons_per_atom": 3.0, "centre_eV": -1.63, "lower_mark_eV": -3.6, "upper_mark_eV": -0.4}}, "states_at_the_fermi_level_per_eV_per_atom": 0.38, "mean_states_per_eV_per_atom_in_ranges_from_the_fermi_level": {"−1.5 to 0 eV": 0.7, "−0.3 to 0 eV": 0.52, "0 to 0.3 eV": 0.28, "0 to 1.5 eV": 0.72}, "shares_at_the_fermi_level_percent": {"Y 4d": 34, "Tl 6p": 26, "Gd 5d": 17, "Gd 4f": 1, "the rest": 22}, "states_at_the_fermi_level_per_eV_per_atom_of_its_element": {"Gd 5d": 0.58, "Gd 4f": 0.036, "Y 4d": 0.58, "Zn 3d": 0.003, "Tl 6s": 0.004, "Tl 6p": 0.44}}, "structure": {"cell": {"a": 4.558, "b": 13.02, "c": 7.46}, "sites": [["Gd", "2a", 0, 0, 0], ["Y", "4d", 0, 0.2073, 0.3784], ["Mg", "2b", 0.5, 0, 0.3495], ["Mg", "4e", 0.5, 0.1173, 0.7024], ["Zn", "2a", 0, 0, 0.5826], ["Tl", "4e", 0.5, 0.1676, 0.0858]], "relaxed_in": "r²SCAN", "starting_structure": "a calculated one from the Open Quantum Materials Database"}, "ground_state": {"method": "r²SCAN", "program": "our DFT code", "energy_above_hull_meV_per_atom": 0, "magnetic_order": "antiferromagnetic"}, "notes_on_the_results": {"notes": ["Within 1.5 eV of the Fermi level the density of states, per eV and atom and averaged over about 0.1 eV, is highest (3.57) at the upper end of that range. Within 1.5 eV of the Fermi level it is lowest (0.18) at +0.35 eV."]}, "run_times": {"this_property": ["Our DFT code, r²SCAN single point with density of states (18 atoms, 120 k-points, 675-point k-mesh for the density of states, spin-polarised): 7.4 min on 16 vCPUs (Intel Xeon)."]}}